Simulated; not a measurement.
{"series": "Knocking atoms off hydroxylated α-Al₂O₃(1-102), with 4.1 terminal OH and 4.1 bridging OH per nm², along the normal", "what_changes": "the kicked atoms", "about": "These values are gathered from the members' own records, and the series may have further members that aren't given here. A pair of members is compared in the methods that have both. The methods disagree on it if two put it in opposite orders, each by more than any stated margin, and it's otherwise too close to tell if one is within that margin. Signs are counted likewise. A percentage is null where the mean size is within the margin. Agreement between methods doesn't show that they're right.", "quantities": [{"quantity": "the least kick that takes it off, in eV", "methods_and_checks": ["Molecular dynamics in r²SCAN in VASP, on few k-points, with each threshold found to within 3%. Where surfaces are compared, each has one site, chosen for its few bonds to the host, and beside a foreign atom if any is. It needn't be the easiest site. A group's atoms all get the same velocity, and the threshold for a recoil of just one of them could be quite different. A sample was searched again in other functionals. Three thresholds in r²SCAN were checked against electron-beam damage. A threshold's largest part is the energy to free an atom, which was checked by 24 elements' cohesive energies, without zero-point or spin–orbit terms. In r²SCAN those are a mean of 0.36 eV (6%) off, and the differences between elements 0.51 eV (25%), of which 94% have the right sign. The three thresholds meet the marks that were set beforehand, and those differences miss theirs, of 20%. Neither check has a surface of this sort, so it's unchecked."], "members": [{"member": "Al(OH) from atom 150, with 5 bonds to O", "note": "Its own record lists doubts.", "r²SCAN": 20.7}, {"member": "OH from atom 170, with 1 bond to Al", "note": "Its own record lists doubts.", "r²SCAN": 6.94}]}, {"quantity": "the frozen removal energy, in eV", "methods_and_checks": ["In VASP, on few k-points. The energy to take the kicked atoms far away with every atom frozen, theirs and the slab's, as single points on the r²SCAN structure. The slab and the free atoms are each neutral, and each the lowest that a few starting spins led to. The other methods start from r²SCAN's electronic states, and only rVV10 has long-range dispersion. Nothing relaxes, so it's more than a desorption energy. It can't be measured."], "members": [{"member": "Al(OH) from atom 150, with 5 bonds to O", "note": "Its own record lists doubts.", "r²SCAN": 12.46, "r²SCAN+rVV10": 12.73, "PBEsol": 12.0, "RPBE": 10.49, "HSE06": 12.54}, {"member": "OH from atom 170, with 1 bond to Al", "note": "Its own record lists doubts.", "r²SCAN": 6.19, "r²SCAN+rVV10": 6.26, "PBEsol": 6.4, "RPBE": 5.74, "HSE06": 6.08}], "agreement": {"margin": 0.1, "all methods": {"on_each_member's_sign": {"agree": 2, "disagree": 0}, "on_each_pair's_order": {"agree": 1, "disagree": 0}}, "r²SCAN+rVV10 against r²SCAN": {"on_each_member's_sign": {"agree": 2, "disagree": 0}, "on_each_pair's_order": {"agree": 1, "disagree": 0}, "mean_difference": 0.17, "mean_absolute_difference_as_percent_of_the_mean_size": 1.8, "mean_absolute_difference_in_changes_between_members_as_percent_of_their_mean_size": 3.2}, "PBEsol against r²SCAN": {"on_each_member's_sign": {"agree": 2, "disagree": 0}, "on_each_pair's_order": {"agree": 1, "disagree": 0}, "mean_difference": -0.125, "mean_absolute_difference_as_percent_of_the_mean_size": 3.6, "mean_absolute_difference_in_changes_between_members_as_percent_of_their_mean_size": 10.7}, "RPBE against r²SCAN": {"on_each_member's_sign": {"agree": 2, "disagree": 0}, "on_each_pair's_order": {"agree": 1, "disagree": 0}, "mean_difference": -1.21, "mean_absolute_difference_as_percent_of_the_mean_size": 13.0, "mean_absolute_difference_in_changes_between_members_as_percent_of_their_mean_size": 24.2}, "HSE06 against r²SCAN": {"on_each_member's_sign": {"agree": 2, "disagree": 0}, "on_each_pair's_order": {"agree": 1, "disagree": 0}, "mean_difference": -0.015, "mean_absolute_difference_as_percent_of_the_mean_size": 1.0, "mean_absolute_difference_in_changes_between_members_as_percent_of_their_mean_size": 3.0}}}]}